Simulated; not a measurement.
{"material": "amorphous Hf₀.₇Al₀.₃O₁.₈₅ on monolayer WSe₂", "family": "amorphous insulators on monolayer channels", "design": {"channel": "WSe2", "host": "Hf", "guest": "Al", "share": 0.3, "nitrogen": 0}, "what": "one periodic stack of amorphous Hf₀.₇Al₀.₃O₁.₈₅ and monolayer WSe₂, with two interfaces", "formula": "Al14Hf32W12H8O89Se24", "method": "A stack is periodic, with one perfect trigonal prismatic sheet of 12 formula units between the two faces of a film of the insulator. The film was melted and quenched alone by the learned potential PET-MAD, with every mass set to 25 u, and four hydrogens on each face, which extra anions balance (two H₂O in an oxide). Restraints kept it within 21 Å, the anions apart, and each hydrogen on an anion near its face. That potential, with D3's dispersion, laid the sheet on the film and set the stack's height. Then r²SCAN+rVV10 relaxed its atoms for up to about eight steps at Γ, and r²SCAN at one other k-point lined up the sheet and the film's middle by the potentials at their atoms. The insulator's edges are medians over 6 cells of the glass alone, which PET-MAD quenched and r²SCAN relaxed. They are from PBE0 with 1/ε∞ of exact exchange, in one snapshot of PET-MAD's zero-point and 300 K vibrations. The sheet is cut from the 2H crystal, as r²SCAN+rVV10 relaxes that. Its edges are the free sheet's in HSE06, each moved as spin–orbit coupling moves r²SCAN's. The code is our DFT code, but for the crystal, the spin–orbit shifts and the glass's ε∞, which are VASP's.", "check_against_measurements": {"summary": "This method failed its check, against 20 barriers for holes by photoemission on MoS₂ and WS₂ of one or more layers. A change of insulator was 1.31 eV off (root mean square), where 0.5 was allowed and predicting no change gives 1.28. The values were 1.0 eV off, and the worst, one each of TiO₂ and ZnO, 2.5 eV. Three changes of channel on silica were 0.95 eV off, against 0.57. Six conduction edges by internal photoemission were from 0.4 eV too low to 1.4 eV too high. These figures are from before hydrogen was tethered to the anions in the melt. The channel's gap, which the barrier for electrons subtracts, is unchecked, as are the density, the permittivity and the bonds.", "properties": {}}, "caveats": ["The barriers rest on the dipoles of the film's faces, which the potential and the assumed amount of hydrogen set, and the standard errors leave that out. The potential feels no long-range field, and nothing keeps a film unpolarised. So a stack's barriers are for the film's middle, between faces whose own can differ by 2 eV. An insulator that is grown on a sheet may meet it quite differently, and its screening of the sheet's gap isn't included.", "A stack has a gap if r²SCAN gives it over 0.3 eV at its one k-point. The others are averaged in, and the mean is unsound if they are the majority.", "By our own rule, a cell is partly crystallised if its cations' strongest Bragg peak is over half a perfect crystal's. Glassy ones have 0.15 to 0.4 of it, and some lie between.", "The hybrid's gaps of these glasses can miss those of real films by about 2 eV either way. Silica's is 9.9 eV against a measured 8.9 (Afanas'ev and Stesmans, 2000).", "The quick quench leaves defects in some films, such as molecules of water, or silicon with under four anions."], "this_stack": {"electron_barrier_ev": 1.82, "hole_barrier_ev": 2.793, "r2scan_gap_at_one_k_point_ev": 2.247}, "mean_of_all_stacks": {"electron_barrier_ev": 1.638, "hole_barrier_ev": 2.976, "percent_with_a_gap": 100.0}, "partly_crystallised": false, "strongest_bragg_peak_of_the_cations": 0.203, "closest_pair_across_without_hydrogen": {"atoms": "Se–O", "angstrom": 2.99}, "hydrogens_on_no_anion": 0, "oxygens_with_two_or_more_hydrogens": 0, "quench_ps": 13.8, "structure_from_learned_potential": {"lattice_angstrom": [[11.424, 0.0, 0.0], [-5.712, 9.894, 0.0], [0.0, 0.0, 24.649]], "sites_fractional": [["W", 0.1553, 0.669, 0.0716], ["Se", 0.8221, 0.3349, 0.0037], ["Se", 0.8224, 0.335, 0.1389], ["W", 0.322, 0.0014, 0.0721], ["Se", 0.9889, 0.6685, 0.0038], ["Se", 0.9887, 0.6678, 0.1393], ["W", 0.1547, 0.1673, 0.0721], ["Se", 0.8219, 0.8339, 0.0047], ["Se", 0.8228, 0.835, 0.1396], ["W", 0.3202, 0.5015, 0.073], ["Se", 0.9888, 0.1675, 0.0043], ["Se", 0.9876, 0.1678, 0.1384], ["W", 0.488, 0.8352, 0.073], ["Se", 0.1558, 0.5018, 0.0042], ["Se", 0.1534, 0.5023, 0.1389], ["W", 0.4887, 0.3347, 0.0724], ["Se", 0.1557, 0.0016, 0.0045], ["Se", 0.1553, 0.0012, 0.1396], ["W", 0.6555, 0.6683, 0.0726], ["Se", 0.3213, 0.3352, 0.0058], ["Se", 0.321, 0.3341, 0.1398], ["W", 0.8224, 0.0007, 0.0718], ["Se", 0.4865, 0.6677, 0.0066], ["Se", 0.4885, 0.6684, 0.1403], ["W", 0.6558, 0.1685, 0.0715], ["Se", 0.3233, 0.8357, 0.0048], ["Se", 0.3209, 0.8349, 0.1399], ["W", 0.8226, 0.5017, 0.0716], ["Se", 0.4887, 0.1683, 0.0045], ["Se", 0.4896, 0.1683, 0.1393], ["W", 0.9894, 0.8346, 0.0718], ["Se", 0.6552, 0.5022, 0.0049], ["Se", 0.6559, 0.5011, 0.1397], ["W", 0.9885, 0.3352, 0.0714], ["Se", 0.6555, 0.9995, 0.0047], ["Se", 0.6564, 0.0026, 0.1396], ["O", 0.5506, 0.0814, 0.3278], ["O", 0.7299, 0.9327, 0.3759], ["Hf", 0.7871, 0.6473, 0.3979], ["O", 0.0743, 0.2253, 0.4622], ["Hf", 0.0511, 0.5927, 0.3884], ["O", 0.0149, 0.5371, 0.8009], ["O", 0.614, 0.6856, 0.9014], ["O", 0.3216, 0.0853, 0.5041], ["O", 0.7566, 0.3797, 0.6263], ["Hf", 0.7254, 0.821, 0.7472], ["O", 0.0739, 0.338, 0.2403], ["O", 0.7931, 0.8768, 0.654], ["O", 0.4128, 0.9931, 0.4182], ["Al", 0.2755, 0.6637, 0.324], ["Hf", 0.554, 0.2592, 0.6071], ["O", 0.9147, 0.0761, 0.5644], ["Al", 0.3291, 0.8055, 0.422], ["O", 0.1627, 0.26, 0.874], ["O", 0.3958, 0.6658, 0.2831], ["Hf", 0.5132, 0.424, 0.388], ["Al", 0.3149, 0.8057, 0.6144], ["Hf", 0.7451, 0.5363, 0.5219], ["O", 0.3438, 0.7412, 0.4897], ["O", 0.7856, 0.2974, 0.2932], ["O", 0.5757, 0.1755, 0.6863], ["O", 0.8807, 0.5554, 0.7089], ["O", 0.1073, 0.0724, 0.8151], ["Hf", 0.2305, 0.5026, 0.647], ["Hf", 0.9689, 0.3361, 0.3061], ["Hf", 0.254, 0.2153, 0.4662], ["Hf", 0.3985, 0.9535, 0.8325], ["O", 0.7422, 0.6747, 0.57], ["O", 0.3504, 0.4089, 0.5031], ["O", 0.3685, 0.1027, 0.8535], ["Hf", 0.9642, 0.5, 0.6346], ["O", 0.9831, 0.1799, 0.3372], ["Hf", 0.1961, 0.0078, 0.5711], ["Hf", 0.6977, 0.0897, 0.7146], ["O", 0.2371, 0.3591, 0.6011], ["O", 0.6961, 0.3414, 0.4989], ["O", 0.2945, 0.073, 0.3199], ["O", 0.5392, 0.3748, 0.6755], ["O", 0.6157, 0.639, 0.3662], ["Hf", 0.733, 0.081, 0.5596], ["O", 0.8358, 0.0041, 0.875], ["O", 0.0809, 0.2892, 0.7651], ["Hf", 0.942, 0.0744, 0.4026], ["O", 0.0241, 0.9075, 0.5179], ["Al", 0.5188, 0.8244, 0.5134], ["O", 0.5881, 0.8812, 0.7043], ["O", 0.1763, 0.6337, 0.6071], ["O", 0.9323, 0.2936, 0.834], ["O", 0.4704, 0.841, 0.5846], ["O", 0.1013, 0.5492, 0.3115], ["O", 0.3477, 0.1218, 0.6289], ["Al", 0.4007, 0.4298, 0.5708], ["O", 0.1603, 0.7662, 0.4484], ["O", 0.5277, 0.951, 0.882], ["O", 0.9375, 0.8776, 0.7387], ["O", 0.2461, 0.6142, 0.3981], ["O", 0.5001, 0.012, 0.7605], ["Hf", 0.6279, 0.0282, 0.3946], ["O", 0.4486, 0.587, 0.5994], ["Hf", 0.5714, 0.7638, 0.6323], ["Hf", 0.0684, 0.2727, 0.5465], ["O", 0.3062, 0.7677, 0.7815], ["O", 0.6482, 0.437, 0.7734], ["O", 0.0859, 0.4898, 0.7018], ["O", 0.4817, 0.824, 0.3883], ["Al", 0.4107, 0.8274, 0.7226], ["O", 0.8218, 0.2928, 0.7369], ["Hf", 0.9677, 0.1359, 0.8232], ["O", 0.5947, 0.9959, 0.484], ["O", 0.2308, 0.7839, 0.8734], ["O", 0.5091, 0.3046, 0.3221], ["O", 0.881, 0.863, 0.4131], ["O", 0.9394, 0.3905, 0.3831], ["Hf", 0.3724, 0.0789, 0.7071], ["Hf", 0.1265, 0.6451, 0.5222], ["Hf", 0.3155, 0.2386, 0.836], ["O", 0.6349, 0.5252, 0.4542], ["Hf", 0.7093, 0.3781, 0.7087], ["Hf", 0.4892, 0.4656, 0.7326], ["O", 0.4357, 0.4506, 0.8132], ["O", 0.0342, 0.7683, 0.8112], ["Al", 0.3774, 0.9923, 0.3444], ["Hf", 0.0473, 0.864, 0.4414], ["O", 0.7228, 0.464, 0.365], ["O", 0.4425, 0.2597, 0.4347], ["Al", 0.6576, 0.2846, 0.3366], ["O", 0.9811, 0.7178, 0.372], ["O", 0.8207, 0.1411, 0.4302], ["O", 0.8246, 0.041, 0.7596], ["O", 0.1329, 0.0576, 0.4135], ["Hf", 0.5119, 0.1499, 0.4775], ["O", 0.6581, 0.2241, 0.4095], ["O", 0.3072, 0.4268, 0.7046], ["Hf", 0.8406, 0.3216, 0.4557], ["O", 0.2374, 0.9623, 0.7603], ["Al", 0.1469, 0.6996, 0.8116], ["O", 0.7391, 0.6849, 0.7983], ["Al", 0.0783, 0.9252, 0.7814], ["O", 0.781, 0.5307, 0.8661], ["Al", 0.1891, 0.2586, 0.7239], ["Al", 0.9994, 0.3925, 0.7627], ["O", 0.4748, 0.3506, 0.894], ["Hf", 0.33, 0.5473, 0.4599], ["O", 0.373, 0.6978, 0.6725], ["O", 0.8741, 0.2564, 0.5268], ["Hf", 0.6444, 0.8668, 0.8788], ["Al", 0.5996, 0.7685, 0.3961], ["O", 0.1718, 0.4905, 0.5132], ["O", 0.2261, 0.8475, 0.5646], ["O", 0.6782, 0.8702, 0.5546], ["Hf", 0.6136, 0.5421, 0.8594], ["O", 0.6012, 0.8149, 0.8048], ["O", 0.9855, 0.5195, 0.4658], ["O", 0.3442, 0.9026, 0.6744], ["O", 0.5337, 0.706, 0.4651], ["O", 0.097, 0.1233, 0.6845], ["O", 0.9454, 0.5809, 0.5643], ["O", 0.5656, 0.1292, 0.5585], ["O", 0.3398, 0.4209, 0.402], ["O", 0.1775, 0.1667, 0.5428], ["O", 0.0249, 0.9096, 0.6203], ["O", 0.592, 0.6537, 0.7027], ["O", 0.0272, 0.3758, 0.6102], ["O", 0.7391, 0.1002, 0.6385], ["Al", 0.9682, 0.9631, 0.6759], ["O", 0.2738, 0.8131, 0.3453], ["Hf", 0.859, 0.5964, 0.7939], ["O", 0.5332, 0.3925, 0.5639], ["O", 0.3302, 0.236, 0.7512], ["O", 0.8813, 0.6753, 0.4712], ["Hf", 0.8655, 0.8716, 0.5687], ["H", 0.4199, 0.2199, 0.3159], ["H", 0.2221, 0.0683, 0.3418], ["H", 0.1008, 0.2708, 0.2385], ["H", 0.3702, 0.5935, 0.2577], ["H", 0.4979, 0.2974, 0.9175], ["H", 0.1823, 0.3444, 0.8903], ["H", 0.8749, 0.3095, 0.8575], ["H", 0.1836, 0.7926, 0.9041]]}, "structure_after_r2scan": {"lattice_angstrom": [[11.424, 0.0, 0.0], [-5.712, 9.894, 0.0], [0.0, 0.0, 24.649]], "sites_fractional": [["W", 0.141, 0.6958, 0.0752], ["Se", 0.8077, 0.3621, 0.0074], ["Se", 0.8083, 0.3629, 0.1436], ["W", 0.3067, 0.0288, 0.0757], ["Se", 0.9743, 0.6956, 0.0072], ["Se", 0.9743, 0.696, 0.1428], ["W", 0.1404, 0.1956, 0.0752], ["Se", 0.8066, 0.8616, 0.0071], ["Se", 0.8074, 0.8619, 0.1428], ["W", 0.3066, 0.5294, 0.0757], ["Se", 0.974, 0.1957, 0.0072], ["Se", 0.9724, 0.1941, 0.1424], ["W", 0.4742, 0.8633, 0.0759], ["Se", 0.1407, 0.5289, 0.0074], ["Se", 0.1402, 0.5295, 0.1434], ["W", 0.4743, 0.3627, 0.0755], ["Se", 0.1413, 0.0295, 0.0072], ["Se", 0.1398, 0.0288, 0.1431], ["W", 0.6405, 0.6954, 0.0751], ["Se", 0.3074, 0.3632, 0.0079], ["Se", 0.3073, 0.3625, 0.1432], ["W", 0.8072, 0.0282, 0.0749], ["Se", 0.4733, 0.697, 0.0081], ["Se", 0.4745, 0.6961, 0.1432], ["W", 0.6424, 0.196, 0.0758], ["Se", 0.308, 0.8633, 0.0079], ["Se", 0.3069, 0.8622, 0.1436], ["W", 0.8078, 0.5287, 0.0752], ["Se", 0.4748, 0.195, 0.0087], ["Se", 0.4746, 0.1959, 0.1433], ["W", 0.9742, 0.8625, 0.0749], ["Se", 0.6411, 0.5287, 0.0077], ["Se", 0.6412, 0.5293, 0.1431], ["W", 0.9742, 0.3625, 0.0754], ["Se", 0.6411, 0.0289, 0.0077], ["Se", 0.6419, 0.0293, 0.1436], ["O", 0.5563, 0.0758, 0.3265], ["O", 0.7349, 0.9254, 0.3738], ["Hf", 0.7917, 0.6415, 0.3976], ["O", 0.0794, 0.221, 0.4612], ["Hf", 0.0541, 0.5865, 0.3875], ["O", 0.0168, 0.5293, 0.8001], ["O", 0.6107, 0.6771, 0.9019], ["O", 0.3257, 0.0779, 0.5028], ["O", 0.7597, 0.3723, 0.6252], ["Hf", 0.7284, 0.8136, 0.7466], ["O", 0.1023, 0.3484, 0.2438], ["O", 0.7958, 0.8687, 0.6526], ["O", 0.4173, 0.9868, 0.4166], ["Al", 0.2771, 0.6558, 0.3222], ["Hf", 0.5568, 0.2507, 0.6063], ["O", 0.9176, 0.0677, 0.5634], ["Al", 0.3341, 0.7988, 0.4202], ["O", 0.1623, 0.2494, 0.8743], ["O", 0.3954, 0.6483, 0.2834], ["Hf", 0.5181, 0.4179, 0.3869], ["Al", 0.3189, 0.7985, 0.6135], ["Hf", 0.7514, 0.5294, 0.521], ["O", 0.3482, 0.7339, 0.4882], ["O", 0.7934, 0.291, 0.2924], ["O", 0.5787, 0.1693, 0.6858], ["O", 0.8835, 0.548, 0.7082], ["O", 0.11, 0.0654, 0.8135], ["Hf", 0.2325, 0.4948, 0.6461], ["Hf", 0.9771, 0.3314, 0.3056], ["Hf", 0.2588, 0.2088, 0.465], ["Hf", 0.4007, 0.9461, 0.8319], ["O", 0.7467, 0.6667, 0.5689], ["O", 0.354, 0.4019, 0.5021], ["O", 0.3738, 0.0984, 0.8511], ["Hf", 0.9665, 0.4926, 0.6338], ["O", 0.987, 0.1722, 0.3358], ["Hf", 0.2006, 0.0018, 0.5703], ["Hf", 0.7005, 0.0822, 0.7139], ["O", 0.2409, 0.3528, 0.5998], ["O", 0.7016, 0.3346, 0.4977], ["O", 0.3003, 0.0674, 0.3181], ["O", 0.5439, 0.3701, 0.674], ["O", 0.6199, 0.6317, 0.3654], ["Hf", 0.7356, 0.0729, 0.5583], ["O", 0.8352, 0.9952, 0.8734], ["O", 0.0842, 0.2815, 0.7644], ["Hf", 0.9462, 0.0676, 0.4013], ["O", 0.0293, 0.9006, 0.5172], ["Al", 0.5227, 0.8169, 0.5121], ["O", 0.5911, 0.8741, 0.7034], ["O", 0.1795, 0.6271, 0.6059], ["O", 0.9336, 0.285, 0.8331], ["O", 0.474, 0.8344, 0.583], ["O", 0.1021, 0.5456, 0.3106], ["O", 0.351, 0.1145, 0.6285], ["Al", 0.4045, 0.4231, 0.5698], ["O", 0.1654, 0.7602, 0.447], ["O", 0.5277, 0.9417, 0.882], ["O", 0.9397, 0.8711, 0.7375], ["O", 0.2496, 0.6077, 0.3966], ["O", 0.5029, 0.0044, 0.7597], ["Hf", 0.6339, 0.0218, 0.3929], ["O", 0.4541, 0.5809, 0.5977], ["Hf", 0.5754, 0.7575, 0.6311], ["Hf", 0.0716, 0.2646, 0.5454], ["O", 0.3087, 0.7599, 0.7802], ["O", 0.6509, 0.4296, 0.7723], ["O", 0.0878, 0.4801, 0.7009], ["O", 0.4873, 0.8178, 0.3873], ["Al", 0.414, 0.82, 0.7218], ["O", 0.8242, 0.2853, 0.7362], ["Hf", 0.9701, 0.128, 0.823], ["O", 0.5985, 0.9883, 0.4826], ["O", 0.2318, 0.7778, 0.8716], ["O", 0.5173, 0.3, 0.3212], ["O", 0.8844, 0.8568, 0.4139], ["O", 0.9494, 0.3825, 0.3826], ["Hf", 0.3756, 0.0711, 0.7067], ["Hf", 0.1307, 0.6384, 0.521], ["Hf", 0.3173, 0.2322, 0.8356], ["O", 0.6404, 0.5179, 0.4532], ["Hf", 0.7124, 0.3716, 0.7077], ["Hf", 0.4922, 0.4587, 0.7311], ["O", 0.4391, 0.4426, 0.8116], ["O", 0.0342, 0.7602, 0.81], ["Al", 0.3829, 0.9865, 0.3428], ["Hf", 0.0525, 0.8583, 0.4404], ["O", 0.7311, 0.4581, 0.3648], ["O", 0.448, 0.2543, 0.4339], ["Al", 0.6651, 0.2791, 0.3357], ["O", 0.9862, 0.7141, 0.3719], ["O", 0.825, 0.1326, 0.4295], ["O", 0.8274, 0.0337, 0.7583], ["O", 0.1367, 0.0516, 0.4124], ["Hf", 0.5163, 0.1434, 0.4762], ["O", 0.6646, 0.2182, 0.4082], ["O", 0.3099, 0.4191, 0.7034], ["Hf", 0.8465, 0.3145, 0.4547], ["O", 0.2393, 0.9529, 0.7595], ["Al", 0.1487, 0.6929, 0.8099], ["O", 0.7405, 0.6776, 0.7982], ["Al", 0.0804, 0.9176, 0.7803], ["O", 0.7788, 0.5216, 0.8662], ["Al", 0.192, 0.2507, 0.723], ["Al", 0.0015, 0.384, 0.7623], ["O", 0.4702, 0.3457, 0.8951], ["Hf", 0.3331, 0.5396, 0.4587], ["O", 0.376, 0.6913, 0.6708], ["O", 0.8774, 0.2487, 0.526], ["Hf", 0.6441, 0.8581, 0.8784], ["Al", 0.6045, 0.7617, 0.395], ["O", 0.1758, 0.4843, 0.5122], ["O", 0.2302, 0.8414, 0.5636], ["O", 0.682, 0.8621, 0.5531], ["Hf", 0.6124, 0.535, 0.86], ["O", 0.6039, 0.8086, 0.8042], ["O", 0.989, 0.5129, 0.4649], ["O", 0.3479, 0.8957, 0.6734], ["O", 0.538, 0.6984, 0.4638], ["O", 0.0991, 0.1172, 0.6827], ["O", 0.9492, 0.5736, 0.5631], ["O", 0.5706, 0.1231, 0.5571], ["O", 0.344, 0.4129, 0.4012], ["O", 0.1815, 0.1596, 0.5415], ["O", 0.0289, 0.9037, 0.6195], ["O", 0.5943, 0.647, 0.7021], ["O", 0.0306, 0.3692, 0.609], ["O", 0.7393, 0.0908, 0.6374], ["Al", 0.9703, 0.9567, 0.6747], ["O", 0.2809, 0.8076, 0.3435], ["Hf", 0.859, 0.5866, 0.7947], ["O", 0.5347, 0.3822, 0.5627], ["O", 0.3328, 0.2278, 0.75], ["O", 0.8874, 0.6694, 0.4706], ["Hf", 0.8698, 0.8635, 0.5675], ["H", 0.4286, 0.2166, 0.3138], ["H", 0.2259, 0.0623, 0.3386], ["H", 0.1242, 0.2773, 0.2419], ["H", 0.3658, 0.5729, 0.259], ["H", 0.4906, 0.2938, 0.9205], ["H", 0.1798, 0.3274, 0.8955], ["H", 0.8836, 0.3072, 0.8584], ["H", 0.1853, 0.7878, 0.9023]]}, "definitions": "The barrier for holes is the channel's valence edge less the insulator's, and that for electrons is the insulator's conduction edge less the channel's. By our own rule, the glass's valence edge passes over one filled level for every 20 anions, which in oxides usually puts it 0.2 to 0.7 eV under the highest, and with nitrogen can put it further. Its conduction edge passes over up to as many empty levels that are spread over fewer than ten atoms.", "run_times": ["r²SCAN and HSE06 on the channel in our DFT code, 2 runs (3 to 12 atoms): 24 to 45 s each on 16 vCPUs (AMD EPYC, Intel Xeon).", "melt, quench and vibrations of the glass with PET-MAD, 6 runs (114 atoms): 2,317 to 2,909 s each on 4 vCPUs (AMD EPYC).", "r²SCAN relaxation of the glass in our DFT code, 6 runs (114 atoms): 196 to 564 s each on 16 vCPUs (AMD EPYC, Intel Xeon).", "levels of the glass in our DFT code, once with HSE06 and twice with dielectric-dependent PBE0, 6 runs (114 atoms): 466 to 752 s each on 16 vCPUs (AMD EPYC).", "melt and quench of the film with PET-MAD, 16 runs (143 atoms): 2,256 to 2,747 s each on 4 vCPUs (AMD EPYC).", "relaxation of the sheet on the film with PET-MAD and D3, 16 runs (179 atoms): 626 to 831 s each on 4 vCPUs (AMD EPYC).", "r²SCAN+rVV10 relaxation of the stack in our DFT code, 16 runs (179 atoms): 113 to 204 s each on 16 vCPUs (AMD EPYC, Intel Xeon)."]}